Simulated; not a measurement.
{"formula": "UO2(H2PO2)2·H2O", "space_group": "P2_1/c", "property": "lattice thermal conductivity", "of": {"temperature_K": 300}, "method": {"name": "the phonons' Boltzmann equation with three-phonon, four-phonon and isotope scattering, and wave-like tunnelling between branches, on forces from r²SCAN+rVV10", "program": "The DFT code, phono3py 4.13 and FourPhonon 1.3, with our own scripts for the force constants", "known_error": "In our tests near 300 K, some in PBEsol, crystals that were too anharmonic for this method or had imaginary modes came out at 0.3 to 4 times the measured value."}, "notes": ["The crystal is taken as perfectly ordered, and any mixing of its elements on one kind of site, as in a solid solution, would usually lower the conductivity, and greatly if their masses differ widely.", "An element's sites are numbered in the order in which the structure lists them.", "Wavevectors q are in the reciprocal axes of the conventional cell.", "The vibrations are calculated without spin–orbit coupling, which can shift them with such heavy atoms.", "The remaining notes are on the crystal's structure and ground state.", "Where empty 5f levels set the gap, that in r²SCAN+rVV10 can be far narrower than a hybrid functional's, and we haven't tested it against measurement.", "With spin–orbit coupling a gap in r²SCAN+rVV10 is usually too narrow, so it needn't be nearer the real one than the gap without."], "caution": "Some of these results are doubtful; see the notes after them.", "values": {"conductivity_W_per_m_K": null}, "structure": {"cell": {"a": 7.597, "b": 9.193, "c": 12.92, "beta": 123.81}, "sites": [["U", "4e", 0.2234, 0.2269, 0.4344], ["H", "4e", 0.1368, -0.0053, 0.2344], ["H", "4e", 0.1966, 0.7341, 0.909], ["H", "4e", 0.1753, 0.1438, 0.1881], ["H", "4e", 0.2675, 0.6431, 0.0881], ["H", "4e", 0.2942, 0.5885, 0.31], ["H", "4e", 0.4826, 0.01, 0.7419], ["P", "4e", 0.1091, 0.6507, 0.96], ["P", "4e", 0.4626, 0.0072, 0.8436], ["O", "4e", 0.0195, 0.6869, 0.6842], ["O", "4e", 0.0587, 0.0015, 0.4044], ["O", "4e", 0.0826, 0.2321, 0.5603], ["O", "4e", 0.2042, 0.0899, 0.2615], ["O", "4e", 0.3345, 0.0539, 0.0436], ["O", "4e", 0.4076, 0.1596, 0.8613], ["O", "4e", 0.4631, 0.1446, 0.5554]], "relaxed_in": "r²SCAN+rVV10", "starting_structure": "a calculated one from the Materials Project"}, "ground_state": {"method": "r²SCAN+rVV10", "program": "dft", "energy_above_hull_meV_per_atom": 123, "magnetic_order": "none"}, "notes_on_the_results": {"notes": ["The conductivity isn't settled, since the calculation gives its phonons a mean width of 30.8% of their frequencies, counting none as over 100%, which is too wide for the method, whose limit is 8%. That width may be the method's error, since the crystal has stiff bonds, with phonons up to 3565 cm⁻¹, and where such bonds swing, as in a molecular ion, this method can overstate four-phonon scattering. Without four-phonon scattering, whose calculated rates are unsure once they are so high, the mean width would be 5.2%. The fitted force constants give no imaginary phonon.", "Much of the heat would pass by tunnelling between modes, which this method overestimates in a crystal of weakly bound layers, chains or molecules. The solution itself came to 1.34 W/(m K), as a mean over directions. That and the figures below may be far off, and count as no values. In our tests, crystals that were too anharmonic mostly came out at 0.4 to 0.9 times their measured conductivities, but CuI at 4 times. The force constants were fitted to the forces in 70 randomly displaced supercells, with Born charges found by perturbation theory with r²SCAN.", "By direction, the solution came to 1.46 W/(m K) along a, 1.33 along b and 1.35 along c, and its principal values are 1.21, 1.33 and 1.47. The lowest lies 13° from the normal to a and b. The lowest isn't settled, since much of it is tunnelling between modes, which this method overestimates across weakly bound layers or chains. The middle principal value, 1.33, may be too high, since 93% of it is tunnelling between modes, which this method overestimates across weakly bound chains or molecules.", "The heat capacity is 1.92 MJ/(m³ K). In displacements as large as classical thermal motion's, the cubic forces are 17% of the harmonic ones. The strongest bonds set that figure, which says little of a loosely held atom. Over all the modes, most of which carry little heat, the phonons' widths are on average 30.8% of their frequencies, and would be 5.2% without four-phonon scattering. Four-phonon collisions make 64% of the scattering of those that carry the heat.", "Half of the heat is carried by phonons below 34 cm⁻¹, and nine tenths below 306, in a spectrum that reaches 3565 and whose widest gap runs from 2522 to 3436. Half is carried by free paths of over 0.88 nm, in modes that hold 1.3% of the heat capacity. Half is carried by phonons that are faster than 1.3 km/s, and half by those that live longer than 0.76 ps. These medians follow whichever modes still carry the heat, so more scattering can raise them.", "By frequency, in steps of 50 cm⁻¹ from zero, the shares of the heat are 59, 12, 4, 5, 5, 4, 5, 0, 0 and 1%, with 5% above 500. By branch, counted from the lowest at each wavevector, the first 6 carry 23, 17, 9, 2, 3 and 1%, and the other 186 together 44%.", "These are the 8 modes with the largest shares of the heat on this mesh of 75 wavevectors, each with its number of equivalent wavevectors, its frequency, speed and lifetime, and their joint share: branch 3 at q = (0, 1/5, 0), ×2, 24 cm⁻¹, 2.6 km/s, 3.2 ps, 6.3%; branch 2 at q = (1/5, 1/5, 0), ×4, 20 cm⁻¹, 1.6 km/s, 2.6 ps, 4.4%; branch 2 at q = (0, 1/5, 0), ×2, 16 cm⁻¹, 2.0 km/s, 3.6 ps, 4.1%; branch 1 at q = (1/5, 1/5, −1/3), ×4, 18 cm⁻¹, 1.7 km/s, 1.8 ps, 3.3%; branch 2 at q = (1/5, 0, −1/3), ×2, 19 cm⁻¹, 1.5 km/s, 3.4 ps, 3.3%; branch 1 at q = (1/5, 0, 0), ×2, 15 cm⁻¹, 1.3 km/s, 3.9 ps, 3.0%; branch 1 at q = (0, 1/5, 1/3), ×4, 18 cm⁻¹, 1.6 km/s, 1.6 ps, 2.7%; branch 1 at q = (0, 1/5, 0), ×2, 13 cm⁻¹, 1.7 km/s, 2.8 ps, 2.4%. The modes nearest Γ also stand for the longer waves that the mesh misses, so their shares, and those of the lowest frequencies, depend on the mesh. The four-phonon rates are sampled at random, so the lifetime and share of a mode that is scattered mostly that way can be far off.", "It would be 16% higher without four-phonon scattering, the same with one isotope of each element, and the same by relaxation times, which treat every collision as resisting the flow. Tunnelling between modes gives 95% of it, or 1.3 W/(m K), which is left out of the shares of the heat above. In grains of 100 nm, whose walls scatter every phonon, it is 1.34 W/(m K), or 100% as much. That includes 1.3 W/(m K) of tunnelling, which was calculated again with the walls' scattering added to the modes' widths. Of the heat in those grains, tunnelling aside, half is carried below 36 cm⁻¹ and nine tenths below 307, and the lowest three branches carry 48%. Tunnelling isn't calculated again for the mean values without four-phonon scattering and with one isotope of each element, but is held at 1.3 W/(m K).", "By the fitted force constants, the lowest optical mode at Γ is 28 cm⁻¹, moving the atoms mostly along a, with 58% of its kinetic energy on U, 26% on O and 15% on P (11% on P1); and the lowest mode of the waves that double the cell, at q = (0, 0, 1/2), is 18 cm⁻¹, moving the atoms mostly along a, with 56% of its kinetic energy on U, 27% on O and 15% on P. Under 40 cm⁻¹ the fit can be off by tens of cm⁻¹, and can hide a weak instability. A mode can be low because its atoms are heavy, so these shares needn't show which atom is held most loosely.", "At 300 K its phonons are strongly damped. Heat then also shifts their frequencies, which is left out, and can change the value by a third or more. The widths and the four-phonon share may be too high, and the conductivity too low, since the crystal has stiff bonds, with phonons up to 3565 cm⁻¹, and where such bonds swing, as in a molecular ion, this method can overstate four-phonon scattering. Hydrogen's zero-point motion is large, and its effect on the force constants is left out. In our test, r²SCAN gave LiH 1.5 times its measured conductivity, and NaH 3 times a pressed pellet's.", "A separate calculation of its harmonic spectrum, by frozen waves, found no imaginary mode at its own wavevectors.", "The remaining notes are on the crystal's structure and ground state.", "The ground state's band edges weren't searched for again with spin–orbit coupling, so its gap with that may be too wide."]}, "run_times": {"this_property": ["Drawing of randomly displaced supercells: 12 s on 4 vCPUs (AMD EPYC).", "r²SCAN+rVV10 single point, 74 runs: from 14 s (192 atoms, 2 k-points) to 2.2 min (320 atoms, 4 k-points) on 16 vCPUs, summing to 54 min.", "r²SCAN DFPT permittivity and Born charges with their ground state (64 atoms, 24 k-points, 32-point k-mesh for the field's response in a reduced basis): 17 min on 16 vCPUs (Intel Xeon).", "phono3py and FourPhonon, phonon Boltzmann transport with three-phonon scattering and randomly sampled four-phonon processes, after a fit of force constants to given forces (64 atoms, 75 three-phonon q-points): 42 min on 32 vCPUs (Intel Xeon).", "Together these used 42 vCPU-hours."]}}